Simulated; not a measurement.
{"formula": "Mg2GeO4", "space_group": "Fd-3m", "property": "point defect", "of": {"defect": "Al on Ge's site"}, "method": {"name": "HSE06 supercell at one k-point, with the atoms held where r²SCAN left them after a search in PBEsol, and corrected for its size", "program": "VASP 6.6.1, with our DFT code for the band gap and the permittivities, and pydefect 0.10.1 for the correction", "known_error": "Only two deep acceptors' levels were checked, which were 0.06 and 0.13 eV deeper than measured; it binds localised holes less deeply than our study in r²SCAN, by up to 2 eV in the widest gaps."}, "notes": ["Charges from +1 to −1 were calculated, in a supercell of 84 atoms whose images lie 10.1 Å apart. There, at one mean-value k-point, away from Γ, VASP relaxed eight defect structures with PBEsol, and then, with r²SCAN, the best at each charge that the defect held. A relaxation stops, often at its first step in the second functional, once it is predicted to gain under 4 meV more in the first or 8 meV in the second, and that gain is counted. One that runs out of steps may have up to 50 meV left. The size correction (after Kumagai and Oba) uses a static permittivity of 8.0.", "Only the nearest neighbours are listed, so longer bonds may be left out.", "The remaining notes are on the crystal's structure and ground state.", "The measured crystal that matches it was made under high pressure, and may be only metastable at normal pressure.", "The gap in r²SCAN is typically 20 to 30% too narrow, by our tests."], "caution": "Some of these results are doubtful; see the notes after them.", "values": {"host_band_gap_eV": 5.22, "stable_charges": [0, -1], "further_charges_may_be_stable": true, "transition_levels": [{"charges": "0/-1", "above_valence_band_eV": 1.02, "below_conduction_band_eV": 4.2}]}, "structure": {"origin_choice": 2, "cell": {"a": 8.248}, "sites": [["Mg", "16c", 0, 0, 0], ["Ge", "8b", 0.375, 0.375, 0.375], ["O", "32e", 0.2502, 0.2502, 0.2502]], "relaxed_in": "r²SCAN", "starting_structure": "a measured one from the Crystallography Open Database"}, "ground_state": {"method": "r²SCAN", "program": "our DFT code", "energy_above_hull_meV_per_atom": 0, "magnetic_order": "none"}, "notes_on_the_results": {"notes": ["VASP then ran HSE06 on two of the defect's structures and on the perfect cell, with the atoms held. Those are the states that were stable in r²SCAN or might become so, and the hybrid hasn't tested any other charge. The valence-band top is the perfect cell's highest level, moved by r²SCAN's step from its k-point to the true top, and the gap of 5.2 eV is HSE06's by our DFT code.", "As the Fermi level rises through the gap, the defect's charge goes from 0 to −1. (0/−1) lies 1.02 eV above the valence-band top and 4.20 eV below the conduction-band bottom. No positive state was found to be stable in the gap (but no starting structure put a second hole into the first one's distortion).", "Counting from the valence-band top, the study from r²SCAN's energies, in the same gap, has (0/−1) at 1.86 eV. That study's energy at a charge of 0 isn't plain r²SCAN's, whose self-interaction tends to spread a carrier. The trapped hole's energy is taken from its orbital, as calculated in the same structure without that carrier.", "At a charge of −1, it has 4 O at 1.80 Å, where Ge had 4 O at 1.78 Å. At a charge of 0, with one unpaired electron and 74% of the atoms' spin on one O, it has 4 O at 1.76 to 1.89 Å, where Ge had 4 O at 1.78 Å.", "With self-interaction taken out, the study in r²SCAN traps a hole 1.86 eV from the valence-band top, at a charge of 0. Methods can differ by half an eV or more on such a carrier, even on one structure.", "HSE06 often makes so wide a gap too narrow, by a few tenths of an eV or, in the widest, by over 2 eV, so levels may lie further from one edge or both than is given, and one just inside the true gap may be missed.", "The remaining notes are on the crystal's structure and ground state.", "Learned potentials relaxed some other structures of this formula and put them higher, and DFT didn't calculate them, so one may still be lower."]}, "run_times": {"this_property": ["Our DFT code, r²SCAN single point (14 atoms, 4×4×4 k-mesh): 2 s on 4 vCPUs (AMD EPYC).", "Our DFT code, HSE06 single point (14 atoms, 4×4×4 k-mesh): 8 s on 16 vCPUs (AMD EPYC).", "Our DFT code, r²SCAN single point with band energies (14 atoms, 5×5×5 k-mesh, bands at 4 k-points): 2 s on 4 vCPUs (AMD EPYC).", "Our DFT code, r²SCAN DFPT Γ-point phonons, permittivity and Born charges with their ground state (14 atoms, 4×4×4 k-mesh, 4×4×4 k-mesh for the field's response in a reduced basis): 1.7 min on 16 vCPUs (Intel Xeon).", "pydefect, finite-size charge corrections, 13 runs: 2 s each on 4 vCPUs, summing to 26 s.", "Its runs, timed or not, include those on the perfect crystal, and the semilocal search for the defect's structures."]}}